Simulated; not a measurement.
{"formula": "Rb2CrI5", "space_group": "Cm", "property": "band gap", "method": {"name": "HSE06, without phonons or spin–orbit coupling, but for the values that name the coupling", "program": "dft", "known_error": "In our tests on 44 magnetic insulators of 3d metals, HSE06 missed the measured gap, mostly an edge of absorption, by 0.7 eV on average, and was usually too wide."}, "notes": ["Whether the gap is direct is judged in the zone of the magnetic cell, which is twice as large as the crystal's primitive cell and folds its bands.", "That is with the moments along c, and is only an estimate, since a magnet's band edges may be other states in the two methods.", "The remaining notes are on the crystal's structure and ground state.", "r²SCAN+U+rVV10 can choose the wrong magnetic order, or give one to a crystal that really has none."], "caution": "The crystal's structure or ground state is in some doubt; see the notes after the results.", "values": {"band_gap_eV": 1.48, "gap_type": "indirect", "least_direct_gap_eV": 1.63, "band_gap_with_spin_orbit_eV": 1.25, "sizes_of_the_largest_moments_within_atomic_spheres_μB": {"Cr": 3.14}}, "structure": {"cell": {"a": 10.1, "b": 11.766, "c": 7.667, "beta": 130.27}, "sites": [["Rb", "4b", 0, 0.2396, 0], ["Cr", "2a", 0.4676, 0, 0.4947], ["I", "2a", 0.1942, 0, 0.4596], ["I", "2a", 0.2915, 0, 0.0382], ["I", "2a", 0.7092, 0, 0.9576], ["I", "4b", 0.002, 0.271, 0.4997]], "relaxed_in": "r²SCAN+U+rVV10 (U = 1 eV on Cr)", "starting_structure": "a calculated one from the Alexandria database"}, "ground_state": {"method": "r²SCAN+U+rVV10", "program": "dft", "energy_above_hull_meV_per_atom": 65, "band_gap_eV": 0.84, "band_gap_with_spin_orbit_eV": 0.61, "magnetic_order": "antiferromagnetic"}, "notes_on_the_results": {"notes": ["The gap with spin–orbit coupling is HSE06's, less the 0.23 eV that the coupling takes from the gap in r²SCAN+U+rVV10 on this structure.", "The remaining notes are on the crystal's structure and ground state.", "In its magnetic order, a distortion strains the crystal by up to 0.2% and shifts atoms by up to 0.04 Å, which is averaged out in the structure that is given."]}, "run_times": {"this_property": ["HSE06 single point with band energies (16 atoms, 12 k-points, bands at 10 k-points, spin-polarised): 1.9 min on 32 vCPUs (Intel Xeon)."]}}